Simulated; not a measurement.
{"step": "SiHN(C(CH3)(NCH(CH3)2))(CH(CH3)2)* → iPr-amd* + SiH*", "abbreviations": {"iPr-amd": "N,N'-diisopropylacetamidinate, C8H17N2"}, "face": "NiSi(010)", "about": "Part of a network of reactions for the thermal atomic layer deposition of NiSi on itself. The slab was cut from the crystal at rev-vdW-DF2's lattice (a = 5.156, b = 3.364, c = 5.600 Å), and is 6.7 Å thick, with its lowest 40% of atoms held and Ni and Si outermost. In rev-vdW-DF2 its surface energy is 16% above that of the lowest face that was tried, (111), at chemical potentials midway between those of the film's equilibria with its two neighbouring solids. In rev-vdW-DF2's tests of this slab with Cl, CO and an adatom, a finer k-mesh than the energies' moved an energy of adsorption by up to 0.01 eV (0.9%), a wider cell (where the site was the same) by 0.05 eV (3.9%), and more held layers by 0.03 eV (2.3%), where the percentages are of those energies' mean size. Large adsorbates in the wide cell also shift the top atoms sideways, by up to 0.5 Å, which those tests don't cover. ", "method": "Plane-wave PAW DFT in our DFT code. rev-vdW-DF2 made the structures and vibrations, from starts that learned potentials proposed, and r²SCAN+rVV10, optB88-vdW and RPBE are single points on those structures. optB88-vdW is close kin to rev-vdW-DF2, so their agreement shows little, and RPBE has no dispersion, so it binds large fragments too weakly. A star marks what is adsorbed. Each fragment is alone in its cell on a clean face, where a film that grows is crowded and rough. Energies are electronic, with no zero-point energy unless they say so. The slab is Ni60Si60, with its lowest 48 atoms held, in a cell of 1.73 nm² by 25 Å, with a dipole correction. Its k-mesh is 2×2 shifted for structures and 3×3 shifted for energies, which are extrapolated from a Gaussian smearing of 0.2 eV. Each energy had a search for lower electronic states. rev-vdW-DF2's also tested for a magnet, and the other methods have spin only where it found one. Wavenumbers are with the slab held still, so by the reduced mass the stretch of a bond to one of its atoms is too low, by up to about half where that atom is much the lighter. Reactants and products are each at their lowest found, and apart, from runs that aren't among those timed here. Atoms count as bonded within 1.22 times the sum of their covalent radii plus 0.1 Å, and hollows of different stacking aren't told apart.", "search": "The learned potential PET-MAD began 18 scans and 40 guesses with the bonds half made, and refined the lowest, which it also tried at 24 other places. Another learned potential climbed from 32 copies of the lowest tops. DFT tried 2 of the lowest paths, and a lower one may exist. Moves between sites and conformers are taken to be faster than the step. One calculator jumped between all these structures, which is the likely cause of any warning on its trajectory's energy.", "known_errors": ["Against 15 barriers of small molecules on Ru, Rh, Ir and NiAl, derived from measurements (three are those of functionals that match molecular beams, one of them RPBE), the mean absolute error was 0.41 eV (46% of the mean size) in rev-vdW-DF2, 0.50 (55%) in r²SCAN+rVV10, 0.35 (39%) in optB88-vdW and 0.16 (18%) in RPBE. On average rev-vdW-DF2 put the 7 from the gas 0.56 eV (77%) too low, the 5 splittings on the surface 0.29 eV (31%) too low and the 3 recombinations 0.28 eV (22%) too high. In rev-vdW-DF2, 29 differences between them of over 0.2 eV (0.87 on average) were 58% off, and 86% had the right sign. So rev-vdW-DF2 missed our pass mark (0.2 eV and 25%, with differences under 50% off and 85% right in sign). RPBE met it. Trends between faces are barely tested. No measured case had a halogen, a precursor or a large ligand, or was on Mo or a silicide.", "A random 162 steps were searched again on PET-MAD alone, about three times as hard and from another seed. In rev-vdW-DF2 its top was over 0.1 eV lower (about 14% of a typical barrier) in 24, and that much higher in 11. Only 10 of the lower ones were converged saddles that lead to the products, and those were at most 0.5 eV lower.", "As a test of the program alone, VASP made r²SCAN+rVV10 single points on the same structures for 1099 steps of smaller fragments without spin. Its barriers differed from our DFT code's by a mean 0.004 eV (0.6% of their mean size), and by at most 0.03."], "outcome": "The top is a saddle that was converged on DFT's forces, with a negative curvature along its mode. DFT relaxations from its two sides gave the structures before and after it. Those could stop at 0.05 eV/Å, so either may be a shelf and no true minimum.", "top_above_the_reactants_eV": {"rev-vdW-DF2": 0.17, "r²SCAN+rVV10": 0.23, "optB88-vdW": 0.23}, "reaction_energy_eV": {"rev-vdW-DF2": -0.68, "r²SCAN+rVV10": -0.81, "optB88-vdW": -0.65, "signs": "agree"}, "rates": {"about": "By transition-state theory, at kT/h over the highest in free energy of the top and the two sides, with no tunnelling, diffusion or count of equivalent paths. Where two fragments meet, a constant is per site, and is to be multiplied by both coverages. The adsorbate's atoms vibrate harmonically on a rigid slab, with imaginary modes and those under 50 cm⁻¹ raised to that, which understates the entropy of what is loosely bound.", "°C": [200, 300, 400], "forward": {"rev-vdW-DF2_zero_point_change_to_the_top_eV": -0.01, "rev-vdW-DF2_prefactor_over_the_top_at_300_°C_per_s": "7.4e+12", "log10_rate_constant_per_s": {"rev-vdW-DF2": [11.2, 11.5, 11.8], "r²SCAN+rVV10": [10.5, 11.0, 11.3], "optB88-vdW": [10.6, 11.0, 11.3], "RPBE": [12.0, 12.2, 12.4], "range": [1.5, 1.2, 1.1], "range_without_RPBE": [0.7, 0.5, 0.5]}}, "backward": {"rev-vdW-DF2_zero_point_change_to_the_top_eV": -0.02, "rev-vdW-DF2_prefactor_over_the_top_at_300_°C_per_s": "2.1e+12", "log10_rate_constant_per_s": {"rev-vdW-DF2": [3.5, 5.1, 6.2], "r²SCAN+rVV10": [1.4, 3.4, 4.7], "optB88-vdW": [3.1, 4.8, 5.9], "RPBE": [4.3, 5.7, 6.7], "range": [2.9, 2.3, 2.0], "range_without_RPBE": [2.1, 1.7, 1.5]}}}, "in_rev-vdW-DF2": {"apart": {"SiHN(C(CH3)(NCH(CH3)2))(CH(CH3)2)*": "C to 1 Si; N to 1 Si; Si to 2 Ni", "iPr-amd*": "N to 1 Si (×2)", "SiH*": "Si to 2 Ni and 2 Si"}, "along_the_path": {"before": {"eV_against_the_top_on_the_structures_mesh": -0.11, "parting_N17–Si18_Å": 2.01, "bonded": "N to 1 Ni; N to 1 Si; Si to 2 Ni and 1 Si"}, "top": {"eV_against_the_top_on_the_structures_mesh": 0.0, "parting_N17–Si18_Å": 2.56, "bonded": "N to 1 Ni; N to 1 Si; Si to 2 Ni and 1 Si"}, "after": {"eV_against_the_top_on_the_structures_mesh": -0.15, "parting_N17–Si18_Å": 3.49, "bonded": "N to 1 Ni; N to 1 Si; Si to 2 Ni and 1 Si"}}, "at_the_top": {"bonds_to_the_slab_Å": {"N6–Ni(s)": [2.0], "N17–Si(s)": [1.87], "Si18–Ni(s)": [2.26, 2.49], "Si18–Si(s)": [2.32]}, "own_bonds_Å": {"C1–C5": 1.5, "C5–N6": 1.31, "N6–C7": 1.5, "C7–C9": 1.53, "C7–C13": 1.53, "C5–N17": 1.41, "Si18–H19": 1.51, "N17–C20": 1.52, "C20–C22": 1.53, "C20–C26": 1.53}, "bader_charge_e": -0.42, "bader_charges_e": {"C1": 0.02, "C5": 0.96, "N6": -1.1, "C7": 0.31, "C9": 0.02, "C13": 0.02, "N17": -1.34, "Si18": 0.91, "C20": 0.28, "C22": 0.01, "C26": 0.01}, "work_function_eV": {"clean": 5.02, "with_it": 4.02}, "d_band_centre_of_the_bonded_atoms_when_clean_eV": -1.77, "largest_move_of_a_slab_atom_Å": 0.42, "wavenumbers_cm-1": "84i 56 69 76 89 111 125 149 165 176 192 199 219 226 233 246 265 286 309 331 335 376 393 418 440 498 542 567 571 594 701 767 799 859 893 897 903 923 936 970 1002 1010 1090 1108 1116 1123 1146 1153 1231 1281 1292 1333 1344 1349 1354 1366 1370 1380 1413 1418 1425 1429 1434 1436 1443 1447 1455 1459 1542 2025 2801 2868 2922 2935 2940 2944 2974 2990 2998 3001 3005 3007 3011 3023 3029 3052 3117", "structure_Å": "C1 0.00 0.00 4.03; H2 -0.80 0.32 4.70; H3 0.95 0.41 4.38; H4 0.08 -1.10 4.08; C5 -0.27 0.41 2.60; N6 -1.44 0.33 2.03; C7 -2.65 -0.14 2.77; H8 -3.38 -0.30 1.96; C9 -2.54 -1.51 3.46; H10 -3.55 -1.93 3.54; H11 -1.95 -2.21 2.85; H12 -2.11 -1.47 4.47; C13 -3.23 0.97 3.64; H14 -3.37 1.88 3.05; H15 -4.22 0.65 4.02; H16 -2.60 1.21 4.51; N17 0.84 0.81 1.84; Si18 2.09 -1.38 1.42; H19 2.14 -1.67 2.90; C20 1.74 1.90 2.42; H21 2.19 2.35 1.52; C22 2.91 1.44 3.30; H23 2.63 1.22 4.33; H24 3.64 2.26 3.33; H25 3.43 0.57 2.87; C26 0.92 2.99 3.10; H27 0.51 2.67 4.07; H28 0.08 3.31 2.46; H29 1.55 3.87 3.28; Ni(s) -1.84 0.93 0.17; Si(s) 0.40 1.14 0.05; Si(s) 0.47 -2.37 0.10; Ni(s) 2.77 -3.23 -0.10; Ni(s) 3.84 -0.92 0.06"}}, "notes": ["Whatever has over nine atoms other than H is in a wider cell than the rest. Each energy is taken against its own cell's clean slab."], "run_times": ["a search for a fragment's poses with the learned potential PET-MAD (149 atoms): 1,387 s on 16 vCPUs (Intel Xeon).", "a search for a step's saddles with the learned potential PET-MAD (149 atoms): 2,953 s on 16 vCPUs (Intel Xeon).", "rev-vdW-DF2 search for a saddle and its ends in our DFT code, with the learned potential PET-MAD choosing the steps (149 atoms): 4,596 s on 16 vCPUs (Intel Xeon).", "rev-vdW-DF2 relaxation of a slab in our DFT code (120 atoms): 128 s on 16 vCPUs (Intel Xeon).", "rev-vdW-DF2 single point on a slab in our DFT code, with a search for lower electronic states, 2 runs (120 atoms): 95 to 746 s each on 16 vCPUs (Intel Xeon).", "r²SCAN+rVV10 single point on a slab in our DFT code, with a search for lower electronic states, 2 runs (120 to 149 atoms): 472 to 555 s each on 16 vCPUs (AMD EPYC, Intel Xeon).", "optB88-vdW single point on a slab in our DFT code, with a search for lower electronic states, 2 runs (120 to 149 atoms): 124 to 430 s each on 16 vCPUs (AMD EPYC, Intel Xeon).", "RPBE single point on a slab in our DFT code, with a search for lower electronic states, 2 runs (120 to 149 atoms): 103 to 119 s each on 16 vCPUs (AMD EPYC, Intel Xeon).", "searches for saddles and their ends with a learned potential, and not DFT (149 atoms): 27 s on one shared H100.", "a run of our DFT code that needed more memory (149 atoms): 400 s on 16 vCPUs (AMD EPYC).", "rev-vdW-DF2 single point on a slab in our DFT code, with a search for lower electronic states (149 atoms): 273 s on 32 vCPUs (AMD EPYC).", "rev-vdW-DF2 force constants of an adsorbate by finite differences in our DFT code, 5 runs (149 atoms): 1,478 to 2,234 s each on 16 vCPUs (AMD EPYC, Intel Xeon)."]}